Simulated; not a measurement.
{"formula": "SrCoGe2O6", "space_group": "C2/c", "property": "refractive index and optical absorption", "method": {"name": "r²SCAN+U by independent particles, moved to HSE06's gap, without excitons, local fields, phonons or spin–orbit coupling", "program": "dft", "known_error": "We have no test on magnets, and in our tests on 54 other crystals with direct gaps over 1.2 eV, it missed the refractive index measured below the gap by 3% on average."}, "notes": ["In a magnet one shift for all transitions is crude, and those within an ion's own shell, which colour many such crystals, are missing.", "The onsets share the error of HSE06's gap. In our tests on 44 magnetic insulators of 3d metals, HSE06 missed the measured gap, mostly an edge of absorption, by 0.7 eV on average, and was usually too wide.", "The remaining notes are on the crystal's structure and ground state.", "In our tests on oxides, the gap in r²SCAN with a U missed measured ones by 0.5 eV on average, and was about as often too wide as too narrow.", "r²SCAN+U can choose the wrong magnetic order, or give one to a crystal that really has none."], "caution": "The crystal's structure or ground state is in some doubt; see the notes after the results.", "values": {"refractive_index_at_long_wavelengths": 1.83, "electronic_permittivity": 3.36, "refractive_index_at_589_nm": 1.86, "refractive_index_at_589_nm_by_polarisation": {"at 10° from c": 1.84, "along b": 1.87, "at 26° from a": 1.89}, "birefringence_at_long_wavelengths": 0.045, "birefringence_at_589_nm": 0.047, "abbe_number": 38, "onset_of_direct_absorption_at_1_per_μm_eV": 4.43, "onset_above_band_gap_eV": 0.88, "onset_of_direct_absorption_at_10_per_μm_eV": 5.32, "direct_absorption_at_589_nm_per_μm": 0, "efficiency_of_an_ideal_solar_cell_0.5_μm_thick_by_direct_absorption_percent": 0.1}, "structure": {"cell": {"a": 10.262, "b": 9.272, "c": 5.501, "beta": 105.54}, "sites": [["Sr", "4e", 0, 0.1945, 0.25], ["Co", "4e", 0, 0.5918, 0.25], ["Ge", "8f", 0.2188, 0.0962, 0.7889], ["O", "8f", 0.107, 0.4161, 0.1326], ["O", "8f", 0.1451, 0.0201, 0.0204], ["O", "8f", 0.1445, 0.2598, 0.6897]], "relaxed_in": "r²SCAN+U (U = 2.3 eV on Co)", "starting_structure": "a calculated one from the Materials Cloud three-dimensional crystals database, as copied in the data set Massive Atomic Diversity"}, "ground_state": {"method": "r²SCAN+U", "program": "dft", "energy_above_hull_meV_per_atom": 0, "magnetic_order": "antiferromagnetic"}, "notes_on_the_results": {"notes": ["Every transition is moved up by 0.78 eV, which makes the least direct gap 3.55 eV, as in HSE06. That is also its band gap.", "The transition across r²SCAN+U's least direct gap is weak: its Kane energy 2|p|²/m is 0.04 eV, as a mean over polarisations. The first transition at that point whose mean Kane energy is 1 eV or more lies 1.33 eV higher.", "Direct absorption that is under 1 per μm, but can still matter in a thick piece, begins at the least direct gap of 3.55 eV.", "Some polarisation reaches 1 per μm at 4.28 eV, and at 4.53 eV all of them do, a spread of 0.24 eV.", "Up to 11 eV, the mean ε₂, smoothed, has a peak of 2.7 at 8.3 eV.", "The remaining notes are on the crystal's structure and ground state.", "One compound that might be among its lowest competing phases, Co₂₉Ge₁₃O₅₆ (from the Materials Project, space group R3, with 98 atoms in its primitive cell), went uncalculated, so the energy above the hull may be too low."]}, "run_times": {"this_property": ["HSE06 single point with band energies (40 atoms, 16 k-points, bands at 1 k-point, spin-polarised): 13 min on 32 vCPUs (Intel Xeon).", "r²SCAN+U single point with independent-particle optics, 2 runs (40 atoms, 80 k-points, spin-polarised): 3.2 min (1 k-point for the optics, 101 empty bands) and 62 min (152 empty bands) on 16 vCPUs.", "Together these used 24 vCPU-hours."]}}